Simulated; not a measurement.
{"formula": "Hf3IrCu2", "space_group": "P-3m1", "property": "optical response and colour of a metal", "method": {"name": "r²SCAN", "program": "dft", "known_error": "In our tests on 21 metals, its reflectance near 633 nm missed the measured one by 4 percentage points in the median, but by 19 to 28 in copper, TiN and AuAl₂, and in an earlier test by 38 in VN."}, "notes": ["The spectrum is that of independent particles, without local fields or spin–orbit coupling. The free electrons' damping isn't calculated, but taken as 0.1 eV. The transitions between bands are smeared by 0.1 eV, and their lifetimes, which would smooth peaks and dips, are left out.", "A reflectance is a flat surface's at normal incidence, and the colour is that of its mirror reflection in daylight. They and ε are means over polarisations. The film is free-standing and has that mean ε, and the sunlight is AM1.5G. The sphere is far smaller than the wavelength, and a value for a range is a mean over photon energy.", "r²SCAN puts the filled d bands of Cu too high, so any transitions from them begin too low, in a true metal by some tenths of an eV.", "The lowest plasmon is taken as the first energy at which ε₁ rises through zero with an ε₂ under 2, or under 5 if that zero is sharp. The strongest peak of energy loss can lie far higher. Over 8 eV ε₁ often grazes zero, so the plasmon can be many eV wide, and another zero could have counted. Its energy hasn't been tested against measurement."], "values": {"unscreened_plasma_energy_of_free_electrons_eV": 3.04, "least_unscreened_plasma_energy_over_polarisations_eV": 2.89, "polarisation_of_plasmon_and_onset": "along c", "lowest_plasmon_eV": 14.56, "interband_onset_eV": null, "reflectance_percent": {"450 nm": 41, "550 nm": 54, "633 nm": 62, "650 nm": 63}, "permittivity_at_633_nm": {"ε1": -7.9, "ε2": 17}, "interband_ε2": {"0.5 eV": 80, "0.75 eV": 64, "1 eV": 36, "1.25 eV": 39, "1.5 eV": 35, "2 eV": 16, "3 eV": 8.2, "5 eV": 12}, "plasmonic_quality_−ε1/ε2_at_633_nm": 0.47, "colour_CIELAB": {"L*": 78, "a*": 1, "b*": 13, "C*": 13}, "sunlight_absorbed_by_an_opaque_piece_percent": 41, "daylight_through_a_10_nm_film_percent": 32, "width_of_hyperbolic_range_eV": 0.0, "absorption_of_a_small_sphere_in_water_um2_per_um3": {"400 to 700 nm": 21, "700 to 1350 nm": 4.2}, "mean_interband_ε2_from_800_to_2500_nm": 49}, "structure": {"cell": {"a": 4.566, "c": 5.638}, "sites": [["Hf", "1a", 0, 0, 0], ["Hf", "2d", "1/3", "2/3", 0.3345], ["Ir", "1b", 0, 0, 0.5], ["Cu", "2d", "1/3", "2/3", 0.8513]], "relaxed_in": "r²SCAN", "starting_structure": "a calculated one from the Alexandria database"}, "ground_state": {"method": "r²SCAN", "program": "dft", "energy_above_hull_meV_per_atom": 29, "magnetic_order": "none"}, "notes_on_the_results": {"notes": ["The free electrons' plasma energy is 3.04 eV (2.9 across c and 3.3 along c). The plasmon is given for light polarised along c, where the crystal conducts best. That polarisation's ε₁ first rises through zero at 0.58 eV, but with an ε₂ of 52 that is too damped to count as a plasmon. The lowest zero that is sharp, or has little loss, is the plasmon at 14.56 eV.", "Up to 8 eV, the mean ε₂ of the transitions between bands has a local peak of 13 at 4.6 eV. For light polarised along c, the ε₂ of the transitions between bands is already over 1 at 0.3 eV, the lowest energy that is looked at, so no onset is given. A clear window, in which it stays under 1 just above the plasmon, is looked for only where the plasmon lies under 5 eV.", "At 633 nm, depending on the polarisation, it reflects 61% across c and 63% along c, a contrast of 3 points by the unrounded values.", "Between 0.5 and 5 eV, a small sphere of it in water absorbs with its most prominent peak at 2.84 eV, where its cross-section for each volume is 29 μm² per μm³ and ε is 0.09 + 8.8i for the polarisation that absorbs most. By 5 eV that cross-section has risen further, to 39. The sphere's plasmon needs ε₁ near −3.5 and a small ε₂.", "From 0.64 eV to 1.41 eV, ε₁ is negative for one polarisation and positive for another, and that is the widest of several such stretches. But to count as hyperbolic it has to be larger in size than ε₂ in both, and no such range is 0.05 eV wide. Within that stretch it comes nearest at 0.96 eV, where ε is −12 + 42i across c and 8.8 + 31i along c."]}, "run_times": {"this_property": ["r²SCAN single point with independent-particle optics (6 atoms, 800 k-points, 118 bands, k·p interpolation between the k-points): 72 s on 4 vCPUs (AMD EPYC)."]}}